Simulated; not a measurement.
{"formula": "Sc2O3", "space_group": "R-3c", "property": "infrared spectrum", "method": {"name": "r²SCAN, from the harmonic vibrations at Γ and the Born charges", "program": "dft", "known_error": "In our tests of r²SCAN on 200 measured infrared and Raman lines of 41 crystals, half of the frequencies were within 1.6% and nine in ten within 7%, soft ones worst, but no intensity was compared with a measurement."}, "notes": ["By symmetry, the optical modes are 2A1g + 5Eg, seen in Raman spectra alone; 2A2u + 4Eu, seen in infrared spectra alone; and 2A1u + 3A2g, seen in neither.", "Only a few kinds of bond are examined in naming a mode's motion, so it may also stretch others.", "The lines are at their harmonic, transverse frequencies. Stability away from Γ wasn't calculated. Intensities are areas, averaged over directions and for a mole of the formula as it's written. A relative one has the largest as 100, and is null where symmetry forbids the line. Brackets give the direction of the field that is absorbed. Only the main shares of the kinetic energy are given.", "The remaining notes are on the crystal's structure and ground state.", "The gap in r²SCAN is typically 20 to 30% too narrow, by our tests."], "caution": "The crystal's structure or ground state is in some doubt; see the notes after the results.", "values": {"infrared_active_lines": 6, "strongest_line_cm-1": 314, "its_intensity_km_per_mol": 2430, "total_intensity_km_per_mol": 5867, "highest_polar_longitudinal_frequency_cm-1": 729, "lines": [{"frequency_cm-1": 209, "symmetry": "A2g", "relative_intensity": null, "raman_active": false, "kinetic_energy": "Sc 99%"}, {"frequency_cm-1": 265, "symmetry": "Eu (⊥ c)", "relative_intensity": 0, "raman_active": false, "kinetic_energy": "Sc 92%"}, {"frequency_cm-1": 274, "symmetry": "Eg", "relative_intensity": null, "raman_active": true, "kinetic_energy": "O 52%, Sc 48%"}, {"frequency_cm-1": 282, "symmetry": "A1g", "relative_intensity": null, "raman_active": true, "kinetic_energy": "Sc 99%"}, {"frequency_cm-1": 295, "symmetry": "A2u (∥ c)", "relative_intensity": 48, "raman_active": false, "kinetic_energy": "O 70%, Sc 30%"}, {"frequency_cm-1": 309, "symmetry": "Eg", "relative_intensity": null, "raman_active": true, "kinetic_energy": "Sc 51%, O 49%"}, {"frequency_cm-1": 314, "symmetry": "Eu (⊥ c)", "relative_intensity": 100, "raman_active": false, "kinetic_energy": "O 71%, Sc 29%"}, {"frequency_cm-1": 342, "symmetry": "Eg", "relative_intensity": null, "raman_active": true, "kinetic_energy": "Sc 59%, O 41%"}, {"frequency_cm-1": 366, "symmetry": "A2g", "relative_intensity": null, "raman_active": false, "kinetic_energy": "O 99%"}, {"frequency_cm-1": 402, "symmetry": "A1u", "relative_intensity": null, "raman_active": false, "kinetic_energy": "Sc 99%"}, {"frequency_cm-1": 408, "symmetry": "Eu (⊥ c)", "relative_intensity": 61, "raman_active": false, "kinetic_energy": "O 91%", "motion": "stretches Sc–O"}, {"frequency_cm-1": 442, "symmetry": "Eg", "relative_intensity": null, "raman_active": true, "kinetic_energy": "O 59%, Sc 41%"}, {"frequency_cm-1": 456, "symmetry": "A2u (∥ c)", "relative_intensity": 24, "raman_active": false, "kinetic_energy": "O 96%", "motion": "stretches Sc–O"}, {"frequency_cm-1": 473, "symmetry": "A1g", "relative_intensity": null, "raman_active": true, "kinetic_energy": "O 99%", "motion": "stretches Sc–O"}, {"frequency_cm-1": 488, "symmetry": "Eu (⊥ c)", "relative_intensity": 9, "raman_active": false, "kinetic_energy": "O 95%", "motion": "stretches Sc–O"}, {"frequency_cm-1": 528, "symmetry": "Eg", "relative_intensity": null, "raman_active": true, "kinetic_energy": "O 99%", "motion": "stretches Sc–O"}, {"frequency_cm-1": 595, "symmetry": "A1u", "relative_intensity": null, "raman_active": false, "kinetic_energy": "O 99%", "motion": "stretches Sc–O"}, {"frequency_cm-1": 649, "symmetry": "A2g", "relative_intensity": null, "raman_active": false, "kinetic_energy": "O 100%", "motion": "stretches Sc–O"}]}, "structure": {"cell": {"a": 5.333, "c": 14.222}, "sites": [["Sc", "12c", 0, 0, 0.1441], ["O", "18e", 0.2992, 0, 0.25]], "relaxed_in": "r²SCAN", "starting_structure": "a calculated one from the Materials Project"}, "ground_state": {"method": "r²SCAN", "program": "dft", "energy_above_hull_meV_per_atom": 37, "magnetic_order": "none"}, "notes_on_the_results": {"notes": ["The Born charges, as means over directions and each element's atoms, are 3.89 for Sc and −2.59 for O. A line's dipole needn't follow from the mean Born charges, since their principal values run from −3.21 to −1.76 for O.", "The remaining notes are on the crystal's structure and ground state.", "The crystal lies 37 meV per atom above another structure of this formula, a measured one (COD 4501808) in space group Ia-3."]}, "run_times": {"this_property": ["r²SCAN DFPT Γ-point phonons, permittivity and Born charges with their ground state (10 atoms, 108 k-points, further k-points of its own for the field's response): 42 s on 4 vCPUs (Intel Xeon 6975P-C)."]}}